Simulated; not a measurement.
{"series": "the reactions of one O vacancy (at O114, a vacancy of O) in a stack of amorphous HfO₂ on amorphous SiO₂, by the reagent", "what_changes": "the reagent", "about": "These values are gathered from the members' own records, and the series may have further members that aren't given here. A pair of members is compared in the methods that have both. The methods disagree on it if two put it in opposite orders, each by more than any stated margin, and it's otherwise too close to tell if one is within that margin. Signs are counted likewise. A percentage is null where the mean size is within the margin. Agreement between methods doesn't show that they're right.", "quantities": [{"quantity": "the barrier from the start, in eV", "methods_and_checks": ["Plane-wave PAW DFT, with waves that fade out about a cutoff of 510 eV and end at 561, the one k-point (¼, ¼, ¼) and 0.01 eV of Gaussian smearing. A learned potential proposed each route, and r²SCAN and HSE06 each relaxed its ends and its elastic band, unless a member's note says otherwise. The other hybrids are single points on HSE06's path, and the other functionals on r²SCAN's. Each member has its own lowest route, so the partner atoms can differ, as well as what the series changes. A route has a start and an end. Each is this route's own local minimum, with the reactants or the products side by side, and their lowest form can lie well under it. Against 10 measured activation energies of H₂'s reaction with dangling bonds and of the H's loss, with zero-point terms, HSE06 was 0.35 eV off on average (16% of their size). That missed our marks, but beat predicting no change between like cases. The others' mean misses were: HISS 0.36 eV (17%), r²SCAN 0.39 eV (18%). At the Si and Ge of a channel, its barriers counted from H₂ in the gas were on average 0.33 eV too low (21%), and its energies to free an H atom 0.48 eV too high (18%). Some of the measured barriers count from H₂ dissolved in the oxide, which could move that first error by 0.1 eV (6%) either way. Those are all in Si, SiGe, SiC or SiO₂, and no other material's, passivant's or step's energy was checked."], "members": [{"member": "H that leaves", "note": "The step is H in the O vacancy → the vacancy + H on a nearby anion, in a cell of charge +1. In r²SCAN another route's end, with the products placed otherwise, lies 0.21 eV under this one's, so the barrier from there is that much higher. The two paths differ in whether Hf9–O204 changes, so some of the functionals' spread may come from that.", "HSE06": 2.86, "HISS": 3.09, "r²SCAN": 2.89}, {"member": "a proton that strips its H", "note": "The step is H in the O vacancy + H on a nearby anion → the vacancy + H₂, in a cell of charge +2. In HSE06 and r²SCAN an atom over 5 Å away moves by over 0.4 Å between the ends, so the energies may include a change in the stack itself. The two paths differ in whether Hf40–H227 changes, so some of the functionals' spread may come from that.", "HSE06": 1.02, "HISS": 1.12, "r²SCAN": 0.91}], "agreement": {"margin": 0.05, "all methods": {"on_each_member's_sign": {"agree": 2, "disagree": 0}, "on_each_pair's_order": {"agree": 1, "disagree": 0}}, "HISS against HSE06": {"on_each_member's_sign": {"agree": 2, "disagree": 0}, "on_each_pair's_order": {"agree": 1, "disagree": 0}, "mean_difference": 0.165, "mean_absolute_difference_as_percent_of_the_mean_size": 8.5, "mean_absolute_difference_in_changes_between_members_as_percent_of_their_mean_size": 7.1}, "r²SCAN against HSE06": {"on_each_member's_sign": {"agree": 2, "disagree": 0}, "on_each_pair's_order": {"agree": 1, "disagree": 0}, "mean_difference": -0.04, "mean_absolute_difference_as_percent_of_the_mean_size": 3.6, "mean_absolute_difference_in_changes_between_members_as_percent_of_their_mean_size": 7.6}}}, {"quantity": "the reverse barrier, in eV", "methods_and_checks": ["Plane-wave PAW DFT, with waves that fade out about a cutoff of 510 eV and end at 561, the one k-point (¼, ¼, ¼) and 0.01 eV of Gaussian smearing. A learned potential proposed each route, and r²SCAN and HSE06 each relaxed its ends and its elastic band, unless a member's note says otherwise. The other hybrids are single points on HSE06's path, and the other functionals on r²SCAN's. Each member has its own lowest route, so the partner atoms can differ, as well as what the series changes. A route has a start and an end. Each is this route's own local minimum, with the reactants or the products side by side, and their lowest form can lie well under it. Against 10 measured activation energies of H₂'s reaction with dangling bonds and of the H's loss, with zero-point terms, HSE06 was 0.35 eV off on average (16% of their size). That missed our marks, but beat predicting no change between like cases. The others' mean misses were: HISS 0.36 eV (17%), r²SCAN 0.39 eV (18%). At the Si and Ge of a channel, its barriers counted from H₂ in the gas were on average 0.33 eV too low (21%), and its energies to free an H atom 0.48 eV too high (18%). Some of the measured barriers count from H₂ dissolved in the oxide, which could move that first error by 0.1 eV (6%) either way. Those are all in Si, SiGe, SiC or SiO₂, and no other material's, passivant's or step's energy was checked."], "members": [{"member": "H that leaves", "note": "The step is H in the O vacancy → the vacancy + H on a nearby anion, in a cell of charge +1. In r²SCAN another route's end, with the products placed otherwise, lies 0.21 eV under this one's, so the barrier from there is that much higher. The two paths differ in whether Hf9–O204 changes, so some of the functionals' spread may come from that.", "HSE06": 0.41, "HISS": 0.55, "r²SCAN": 0.3}, {"member": "a proton that strips its H", "note": "The step is H in the O vacancy + H on a nearby anion → the vacancy + H₂, in a cell of charge +2. In HSE06 and r²SCAN an atom over 5 Å away moves by over 0.4 Å between the ends, so the energies may include a change in the stack itself. The two paths differ in whether Hf40–H227 changes, so some of the functionals' spread may come from that.", "HSE06": 0.13, "HISS": 0.16, "r²SCAN": 0.13}], "agreement": {"margin": 0.05, "all methods": {"on_each_member's_sign": {"agree": 2, "disagree": 0}, "on_each_pair's_order": {"agree": 1, "disagree": 0}}, "HISS against HSE06": {"on_each_member's_sign": {"agree": 2, "disagree": 0}, "on_each_pair's_order": {"agree": 1, "disagree": 0}, "mean_difference": 0.085, "mean_absolute_difference_as_percent_of_the_mean_size": 31.5, "mean_absolute_difference_in_changes_between_members_as_percent_of_their_mean_size": 39.3}, "r²SCAN against HSE06": {"on_each_member's_sign": {"agree": 2, "disagree": 0}, "on_each_pair's_order": {"agree": 1, "disagree": 0}, "mean_difference": -0.055, "mean_absolute_difference_as_percent_of_the_mean_size": 20.4, "mean_absolute_difference_in_changes_between_members_as_percent_of_their_mean_size": 39.3}}}, {"quantity": "the reaction energy, in eV", "methods_and_checks": ["Plane-wave PAW DFT, with waves that fade out about a cutoff of 510 eV and end at 561, the one k-point (¼, ¼, ¼) and 0.01 eV of Gaussian smearing. A learned potential proposed each route, and r²SCAN and HSE06 each relaxed its ends and its elastic band, unless a member's note says otherwise. The other hybrids are single points on HSE06's path, and the other functionals on r²SCAN's. Each member has its own lowest route, so the partner atoms can differ, as well as what the series changes. A route has a start and an end. Each is this route's own local minimum, with the reactants or the products side by side, and their lowest form can lie well under it. Against 10 measured activation energies of H₂'s reaction with dangling bonds and of the H's loss, with zero-point terms, HSE06 was 0.35 eV off on average (16% of their size). That missed our marks, but beat predicting no change between like cases. The others' mean misses were: HISS 0.36 eV (17%), r²SCAN 0.39 eV (18%). At the Si and Ge of a channel, its barriers counted from H₂ in the gas were on average 0.33 eV too low (21%), and its energies to free an H atom 0.48 eV too high (18%). Some of the measured barriers count from H₂ dissolved in the oxide, which could move that first error by 0.1 eV (6%) either way. Those are all in Si, SiGe, SiC or SiO₂, and no other material's, passivant's or step's energy was checked."], "members": [{"member": "H that leaves", "note": "The step is H in the O vacancy → the vacancy + H on a nearby anion, in a cell of charge +1. In r²SCAN another route's end, with the products placed otherwise, lies 0.21 eV under this one's, so the barrier from there is that much higher. The two paths differ in whether Hf9–O204 changes, so some of the functionals' spread may come from that.", "HSE06": 2.45, "HISS": 2.54, "r²SCAN": 2.59}, {"member": "a proton that strips its H", "note": "The step is H in the O vacancy + H on a nearby anion → the vacancy + H₂, in a cell of charge +2. In HSE06 and r²SCAN an atom over 5 Å away moves by over 0.4 Å between the ends, so the energies may include a change in the stack itself. The two paths differ in whether Hf40–H227 changes, so some of the functionals' spread may come from that.", "HSE06": 0.88, "HISS": 0.96, "r²SCAN": 0.78}], "agreement": {"margin": 0.05, "all methods": {"on_each_member's_sign": {"agree": 2, "disagree": 0}, "on_each_pair's_order": {"agree": 1, "disagree": 0}}, "HISS against HSE06": {"on_each_member's_sign": {"agree": 2, "disagree": 0}, "on_each_pair's_order": {"agree": 1, "disagree": 0}, "mean_difference": 0.085, "mean_absolute_difference_as_percent_of_the_mean_size": 5.1, "mean_absolute_difference_in_changes_between_members_as_percent_of_their_mean_size": 0.6}, "r²SCAN against HSE06": {"on_each_member's_sign": {"agree": 2, "disagree": 0}, "on_each_pair's_order": {"agree": 1, "disagree": 0}, "mean_difference": 0.02, "mean_absolute_difference_as_percent_of_the_mean_size": 7.2, "mean_absolute_difference_in_changes_between_members_as_percent_of_their_mean_size": 15.3}}}]}